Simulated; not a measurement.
{"formula": "YScCu2Ge2", "space_group": "P-3m1", "property": "optical response and colour of a metal", "method": {"name": "r²SCAN", "program": "dft", "known_error": "In our tests on 21 metals, its reflectance near 633 nm missed the measured one by 4 percentage points in the median, but by 19 to 28 in copper, TiN and AuAl₂, and in an earlier test by 38 in VN."}, "notes": ["The spectrum is that of independent particles, without local fields or spin–orbit coupling. The free electrons' damping isn't calculated, but taken as 0.1 eV. The transitions between bands are smeared by 0.1 eV, and their lifetimes, which would smooth peaks and dips, are left out.", "A reflectance is a flat surface's at normal incidence, and the colour is that of its mirror reflection in daylight. They and ε are means over polarisations. The film is free-standing and has that mean ε, and the sunlight is AM1.5G. The sphere is far smaller than the wavelength, and a value for a range is a mean over photon energy. The dip is the lowest clear local minimum from 390 to 750 nm, and its place is only rough.", "r²SCAN puts the filled d bands of Cu too high, so any transitions from them begin too low, in a true metal by some tenths of an eV.", "The lowest plasmon is taken as the first energy at which ε₁ rises through zero with an ε₂ under 2, or under 5 if that zero is sharp. The strongest peak of energy loss can lie far higher. Over 8 eV ε₁ often grazes zero, so the plasmon can be many eV wide, and another zero could have counted. Its energy hasn't been tested against measurement."], "values": {"unscreened_plasma_energy_of_free_electrons_eV": 3.01, "least_unscreened_plasma_energy_over_polarisations_eV": 2.01, "polarisation_of_plasmon_and_onset": "across c", "lowest_plasmon_eV": 15.15, "interband_onset_eV": null, "reflectance_percent": {"450 nm": 39, "550 nm": 48, "633 nm": 55, "650 nm": 57}, "permittivity_at_633_nm": {"ε1": -1.5, "ε2": 17}, "dip_in_reflectance": {"wavelength_nm": 400, "reflectance_percent": 36}, "interband_ε2": {"0.5 eV": 27, "0.75 eV": 30, "1 eV": 35, "1.25 eV": 21, "1.5 eV": 24, "2 eV": 16, "3 eV": 9.5, "5 eV": 10}, "plasmonic_quality_−ε1/ε2_at_633_nm": 0.09, "colour_CIELAB": {"L*": 75, "a*": 2, "b*": 10, "C*": 11}, "sunlight_absorbed_by_an_opaque_piece_percent": 48, "daylight_through_a_10_nm_film_percent": 31, "width_of_hyperbolic_range_eV": 0.08, "absorption_of_a_small_sphere_in_water_um2_per_um3": {"400 to 700 nm": 18, "700 to 1350 nm": 4.8}, "mean_interband_ε2_from_800_to_2500_nm": 28}, "structure": {"cell": {"a": 4.156, "c": 7.098}, "sites": [["Y", "1a", 0, 0, 0], ["Sc", "1b", 0, 0, 0.5], ["Cu", "2d", "1/3", "2/3", 0.2874], ["Ge", "2d", "1/3", "2/3", 0.7355]], "relaxed_in": "r²SCAN", "starting_structure": "a calculated one from the Alexandria database"}, "ground_state": {"method": "r²SCAN", "program": "dft", "energy_above_hull_meV_per_atom": 20, "magnetic_order": "none"}, "notes_on_the_results": {"notes": ["The free electrons' plasma energy is 3.01 eV (3.4 across c and 2.0 along c). The plasmon is given for light polarised across c, where the crystal conducts best. That polarisation's ε₁ first rises through zero at 0.70 eV, but with an ε₂ of 20 that is too damped to count as a plasmon. The lowest zero that is sharp, or has little loss, is the plasmon at 15.15 eV.", "Up to 8 eV, the mean ε₂ of the transitions between bands has local peaks of 35 at 0.9 eV and 13 at 3.7 eV. For light polarised across c, the ε₂ of the transitions between bands is already over 1 at 0.3 eV, the lowest energy that is looked at, so no onset is given. A clear window, in which it stays under 1 just above the plasmon, is looked for only where the plasmon lies under 5 eV.", "At 633 nm, by axis, ε is 2.3 + 19i across c and −9.1 + 13i along c. Depending on the polarisation, it reflects 51% across c and 64% along c, a contrast of 13 points.", "The absorption of a small sphere of it in water has no strong, clear peak between 0.5 and 5 eV, but rises to 54 μm² per μm³ by 5 eV. The sphere's plasmon needs ε₁ near −3.5 and a small ε₂.", "From 0.35 eV to 0.43 eV the crystal is hyperbolic: ε₁ is negative for one polarisation and positive for another, and in both larger in size than ε₂. The loss matters least at 0.38 eV, where ε is −52 + 39i across c and 45 + 42i along c. Its lower end is set by the positive ε₁, and just beyond it ε is 39 + 39i along c. Its upper end is set by the positive ε₁, and just beyond it ε is 47 + 48i along c."]}, "run_times": {"this_property": ["r²SCAN single point with independent-particle optics (6 atoms, 648 k-points, 87 bands, k·p interpolation between the k-points): 38 s on 4 vCPUs (AMD EPYC)."]}}